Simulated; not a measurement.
{"film": "amorphous In–Ga–Zn oxide (In:Ga:Zn = 2:1:3)", "defect": "one added H", "method": "Plane-wave PAW DFT in VASP 6.6.1, with the potentials In_d, Ga_d_GW, Zn, O and H, at 450 eV, in a periodic amorphous cell of about 72 metal atoms, made self-consistent at the one k-point (¼, ¼, ¼). Each run begins with a rough one in PBEsol, which in a charged cell gives a BRMIX warning, as it starts from neutral atoms. Every run is a single point at a structure that r²SCAN relaxed in our DFT code, in a cell that a learned potential had quenched. A defect's structure is a minimum from a search about one site. It needn't be the lowest there, nor its charge the stable one. The cell has one defect for about 100 O, and a uniform background cancels any charge. Its O are matched to the perfect film's by the least movement, which also names any vacant site, and a distance from the defect is from the nearest of that site and its H. r²SCAN and LAK are meta-GGAs, and HSE06 is a screened hybrid. A quadrupole coupling, as NMR sees it, is C_Q = eQV_zz/h, where V_zz is the largest principal value in size of the electric field gradient at the nucleus, with the atoms at rest and no spin. η is that tensor's asymmetry, from 0 to 1, and near 1 the sign of C_Q means little. Q is 2.85783 for ²H, −25.58 for ¹⁷O, 772 for ¹¹⁵In, 107 for ⁷¹Ga and 122 for ⁶⁷Zn, in mb (Pyykkö, Mol. Phys. 116, 1328, 2018), the last good to 8%. The cores are frozen, so their polarisation is left out. The atoms described are any H, any hydroxyl's O, the nearest metal to any H on metal and, where electrons are trapped, the nearby metal or pair of metals whose spheres gain most s electrons in r²SCAN. Beside an H, those must also match the metals that hold the electrons in our DFT code. If that leaves no O or no metal, the most changed one is added, which is that within 4 Å whose 1s level the defect moves most, up or down. In, Ga and Zn count as bonded to O within 2.65, 2.35 and 2.5 Å, and to H within 2.45, 2.2 and 2.25, and H to O within 1.3.", "film's_making": "The film is modelled by 7 cubic, periodic and stoichiometric cells of 162 atoms, with no surface and no hydrogen of their own. A learned potential cooled each from a melt, at 10 K/ps from 1,900 to 700 K, at no pressure. 3 more of this film's cells were dropped for beginning to crystallise. r²SCAN relaxed the cells to zero pressure, though a cube keeps a shear stress of about 1 GPa, and aged them: it put a vacancy (neutral, and +2) or a proton at each O, or a hydride beside each metal atom, relaxed, undid that and relaxed again, and kept any form that was over 0.04 eV lower with no O–O or metal–metal bond. A wider search can still find lower ones. A sputtered or ALD film isn't made so, and its structure may differ.", "known_errors": "Against PySCF's r²SCAN with all electrons in 11 small molecules, the gradients at In, Ga and Zn were on average 10 to 12% too small with the usual potentials, and 2 to 4% with semicore ones, which free the next s and p shells. With either they were about 4% too small at O, and 3% too large at H. In four cells of amorphous InGaZnO₄, semicore potentials raised In's by 10%, Ga's by 9% and Zn's by 4%. No value here is corrected for that. In five defects' cells with the usual potentials, a cutoff of 600 eV or four k-points moved an element's in r²SCAN by under 1% on average. No larger cell was tried, and no second code has repeated a film.", "lab_check": "Against seven measured couplings of Zn, Ga and O in crystalline oxides and hydroxides, r²SCAN's median miss was 20%, which misses our bar of 15%, LAK's 20% and HSE06's 18%. r²SCAN's were 20 to 26% too small at three Ga, 43% at the one Zn, and up to 17% too large at three O. With semicore potentials, which we tried afterwards, its median miss was 18%. We found none at In or H, or in a film.", "series": "Quadrupole couplings: added H atoms in amorphous In–Ga–Zn oxide (In:Ga:Zn = 2:1:3)", "cell": {"name": "cell 5, site 88", "atoms_with_no_defect": "In24 Ga12 Zn36 O90", "side_Å": 12.71, "film's_density_g/cm³": 6.06}, "charge": "−1", "hydrogen_is": "H on metal", "atoms_within_4_Å_of_the_defect_or_described_below,_by_their_numbers_in_this_cell,_xyz_in_Å": "H 162: 0.00 0.00 0.00; Zn 62: -1.12 -1.21 -0.23; Zn 57: 0.05 1.06 1.43; Zn 67: 0.48 0.23 -1.79; O 127: 0.19 -0.54 2.55; O 151: -1.79 -0.46 -1.89; O 108: 0.34 2.15 -1.54; O 119: 2.04 -0.97 -1.43; O 124: 1.72 1.90 0.90; O 92: -1.84 2.05 1.06; O 77: -0.06 -2.88 -0.68; O 88: -2.41 -1.65 1.06; Ga 28: 1.61 3.05 -0.51; In 21: -1.46 3.03 -0.94; Zn 52: 1.32 -2.61 -2.17; Zn 54: 3.24 -1.68 0.05; In 19: -1.48 -1.81 2.87; O 158: 0.38 -0.20 -3.71; Zn 46: 0.49 -3.61 0.96; O 114: 3.45 -0.51 1.63; Zn 36: -1.50 -1.88 -3.12; In 12: 2.10 -1.73 2.85", "about_this_form": ["This form came from a search for H on metal, which usually isn't the lowest at this charge: in r²SCAN a hydroxyl beside a metal–metal bond is often lower.", "The film doesn't go back once this defect is undone, so its changes include a lasting rearrangement."], "nuclei": [{"nucleus": "²H of atom 162", "is": "an H on metal", "neighbours_(and_how_many_O_each_metal_has)": "Zn at 1.66 Å (3 O), Zn at 1.78 Å (4 O), Zn at 1.86 Å (4 O); nearest O at 2.61 and 2.64 Å", "C_Q_MHz": {"r²SCAN": -0.047, "LAK": -0.049, "HSE06": -0.05}, "η": {"r²SCAN": 0.84, "LAK": 0.84, "HSE06": 0.83}}, {"nucleus": "¹⁷O of atom 92", "is": "the most changed O within 4 Å", "neighbours_(and_how_many_O_each_metal_has)": "Ga at 1.91 Å (4 O), Zn at 2.10 Å (4 O), Zn at 2.17 Å (4 O), In at 2.26 Å (5 O)", "from_the_defect_Å": 2.95, "in_the_perfect_film": "Ga at 1.85 Å (4 O), Zn at 2.00 Å (4 O), In at 2.16 Å (5 O)", "moved_from_there_Å": 0.29, "in_the_perfect_film_in_r²SCAN": {"C_Q_MHz": 5.08, "η": 0.45}, "C_Q_MHz": {"r²SCAN": -3.48, "LAK": -3.35, "HSE06": -3.57}, "η": {"r²SCAN": 0.87, "LAK": 0.84, "HSE06": 0.9}}, {"nucleus": "⁶⁷Zn of atom 62", "is": "the nearest metal to an H on metal", "neighbours": "O at 1.88, 1.93 and 2.03 Å; H at 1.66 Å; nearest metal Zn at 2.66 Å", "from_the_defect_Å": 1.66, "in_the_perfect_film": "O at 1.88, 1.99, 2.00 and 2.03 Å; nearest metal Zn at 2.76 Å", "moved_from_there_Å": 0.4, "in_the_perfect_film_in_r²SCAN": {"C_Q_MHz": 31.6, "η": 0.63}, "C_Q_MHz": {"r²SCAN": -17.9, "LAK": -17.9, "HSE06": -18.4}, "η": {"r²SCAN": 0.42, "LAK": 0.42, "HSE06": 0.41}}], "other_atoms_within_4_Å": {"columns": "the atom (and its neighbours), its distance from the defect in Å, C_Q in MHz in the perfect film in r²SCAN, the same here in r²SCAN, LAK and HSE06, and η here in r²SCAN", "rows": ["Zn 57 (4 O and 1 H, was 4 O) 1.78 25.1 -14.6 -14.6 -14.7 0.15", "Zn 67 (4 O and 1 H, was 4 O) 1.86 18.6 22.5 23.1 23.0 0.44", "O 127 (In3Zn) 2.61 -2.59 1.65 1.60 1.64 0.61", "O 151 (Zn4) 2.64 1.63 2.18 2.04 2.30 0.80", "O 108 (InGaZn) 2.66 5.14 4.97 4.74 5.12 0.12", "O 119 (Zn4) 2.67 -2.76 2.07 1.95 2.14 0.91", "O 124 (InGaZn) 2.72 4.25 5.77 5.37 5.99 0.12", "O 77 (Zn4) 2.96 1.85 1.92 1.88 1.94 0.91", "O 88 (InZn2) 3.11 4.79 4.41 4.01 4.68 0.41", "Ga 28 (4 O) 3.48 18.5 15.6 15.5 16.3 0.71", "In 21 (5 O) 3.50 165 137 134 144 0.51", "Zn 52 (4 O, was 5 O) 3.64 17.6 -21.8 -22.1 -22.7 0.74", "Zn 54 (4 O) 3.65 19.5 -16.0 -16.4 -16.9 0.99", "In 19 (5 O) 3.70 272 302 299 322 0.79", "O 158 (Ga2Zn) 3.73 3.07 4.08 3.80 4.25 0.39", "Zn 46 (4 O) 3.77 -29.4 -26.0 -26.4 -27.3 0.65", "O 114 (In3Zn, was In2Zn2) 3.85 -2.39 -2.51 -2.36 -2.58 0.46", "Zn 36 (4 O) 3.94 12.3 -20.7 -21.0 -21.6 0.35", "In 12 (6 O) 3.94 200 174 171 184 0.16"]}, "run_times": ["r²SCAN ground state, with core levels and field gradients, in VASP, 2 runs (162 to 163 atoms): 458 to 600 s each on 16 vCPUs (AMD EPYC, Intel Xeon).", "LAK ground state, with core levels and field gradients, in VASP (163 atoms): 562 s on 16 vCPUs (AMD EPYC).", "HSE06 ground state, with core levels and field gradients, in VASP (163 atoms): 2,672 s on 16 vCPUs (Intel Xeon)."]}